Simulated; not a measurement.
{"formula": "Ti4PdAg", "space_group": "P4/mmm", "property": "orbital make-up of the electronic states", "method": {"name": "r²SCAN, with Löwdin's projections of the states", "program": "our DFT code", "known_error": "In our tests on 61 crystals, our DFT code and VASP agreed within 0.05 eV on a centre and 1 point on a share nine times in ten, but another choice of orbitals often changes a share by 10 to 60% of itself, and typically moves a centre by 0.1 eV, or by 0.3 for an early metal's d and 0.7 for a metal's p."}, "notes": ["Our DFT code projects the states on free atoms' orbitals, made orthogonal by Löwdin's method, and our own script averages over energy, so counts and shares are approximate.", "A shell's centre is the mean energy of the middle 80% of its filled states, over all its element's atoms, and its marks are the means around their 10% and 90% points. Its count includes its share of the bonds, so a formally empty shell has one too.", "Energies are from the Fermi level, and states are counted down to −12 eV, or −17 for Ti 3d. A shell may have gaps between its marks, so its centre is a mean and needn't be a level. Weight in a distant band can pull a mark far out, and the centre too.", "Densities of states are of both spins, and are converged to about 5%, except beside narrow peaks and in dips. Those at the Fermi level are averaged over about 0.1 eV, so beside a steep edge they take in its tail.", "The rest of the states lies in shells that aren't named, such as most elements' outer s, or in no orbital, as between the atoms. Most metals' empty p shells aren't projected on, so their neighbours' counts and shares take in part of that weight."], "structure": {"cell": {"a": 2.932, "c": 11.552}, "sites": [["Ti", "2g", 0, 0, 0.3229], ["Ti", "2h", 0.5, 0.5, 0.1601], ["Pd", "1a", 0, 0, 0], ["Ag", "1d", 0.5, 0.5, 0.5]], "relaxed_in": "r²SCAN", "starting_structure": "a calculated one from the Open Quantum Materials Database"}, "values": {"filled_shells": {"Ti 3d": {"electrons_per_atom": 2.9, "centre_eV": -1.33, "lower_mark_eV": -3.7, "upper_mark_eV": -0.4}, "Pd 4d": {"electrons_per_atom": 9.3, "centre_eV": -3.73, "lower_mark_eV": -4.8, "upper_mark_eV": -2.1}, "Ag 4d": {"electrons_per_atom": 9.8, "centre_eV": -5.37, "lower_mark_eV": -6.1, "upper_mark_eV": -4.3}}, "states_at_the_fermi_level_per_eV_per_atom": 0.46, "mean_states_per_eV_per_atom_in_ranges_from_the_fermi_level": {"−1.5 to 0 eV": 1.1, "−0.3 to 0 eV": 0.71, "0 to 0.3 eV": 0.51, "0 to 1.5 eV": 1.33}, "shares_at_the_fermi_level_percent": {"Ti 3d": 68, "Pd 4d": 6, "Ag 4d": 1, "the rest": 24}, "states_at_the_fermi_level_per_eV_per_atom_of_its_element": {"Ti 3d": 0.47, "Pd 4d": 0.17, "Ag 4d": 0.038}}, "ground_state": {"method": "r²SCAN", "program": "our DFT code", "energy_above_hull_meV_per_atom": 6, "magnetic_order": "none"}, "notes_on_the_results": {"notes": ["Within 1.5 eV of the Fermi level the density of states, per eV and atom and averaged over about 0.1 eV, is highest (2.18) at +1.25 eV. Within 1.5 eV of the Fermi level it is lowest (0.46) at the Fermi level."]}, "run_times": {"this_property": ["Our DFT code, r²SCAN single point with density of states (6 atoms, 432 k-points, 2,904-point k-mesh for the density of states): 39 s on 4 vCPUs (Intel Xeon)."]}}